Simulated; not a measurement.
{"formula": "SrLaAuSe2S", "space_group": "Cmcm", "property": "effective masses", "method": {"name": "r²SCAN+rVV10 without spin–orbit coupling or phonons, as the bare bands' conductivity masses, averaged over each edge's carriers at 300 K", "program": "The DFT code and BoltzTraP2 26.3.1", "known_error": "In our tests against HSE06 with spin–orbit coupling, r²SCAN's mean masses were 8% off for the electrons of 12 semiconductors and 13% off for the holes of nine, which were mostly too light."}, "notes": ["A carrier's mass is the harmonic mean over directions.", "The distance to the next band is the least at one k-point, among the states within 0.1 eV of the edge.", "Spin–orbit coupling on its heavy atoms can change the masses markedly.", "The remaining notes are on the crystal's structure and ground state.", "The gap in r²SCAN+rVV10 is typically 20 to 30% too narrow, by our tests."], "values": {"electron_mass_mₑ": 0.28, "electron_masses_by_direction_mₑ": {"along a": 0.25, "along b": 0.29, "along c": 0.31}, "electron_density_of_states_mass_mₑ": 0.27, "effective_density_of_conduction_states_at_300_K_per_cm3": 3.4e+18, "conduction_bottom_at": "Γ", "distance_to_the_next_conduction_band_eV": 0.46, "hole_mass_mₑ": 0.87, "hole_masses_by_direction_mₑ": {"along a": 0.54, "along b": 1.1, "along c": 1.4}, "hole_density_of_states_mass_mₑ": 0.97, "effective_density_of_valence_states_at_300_K_per_cm3": 2.4e+19, "valence_top_at": "Γ", "distance_to_the_next_valence_band_eV": 0.0}, "structure": {"cell": {"a": 4.209, "b": 13.619, "c": 10.739}, "sites": [["Sr", "4c", 0, 0.2572, 0.25], ["La", "4a", 0, 0, 0], ["Au", "4c", 0, 0.5266, 0.25], ["Se", "8f", 0, 0.3492, 0.5653], ["S", "4c", 0, 0.9156, 0.25]], "relaxed_in": "r²SCAN+rVV10", "starting_structure": "a calculated one from the Open Quantum Materials Database"}, "ground_state": {"method": "r²SCAN+rVV10", "program": "dft", "energy_above_hull_meV_per_atom": 78, "magnetic_order": "none"}, "run_times": {"this_property": ["r²SCAN+rVV10 single point with band energies, 6 runs (12 atoms, 48 k-points): from 11 s (bands at 42 k-points) to 28 s (bands at 320 k-points) on 16 vCPUs (AMD EPYC), summing to 1.9 min.", "BoltzTraP2, band interpolation and Boltzmann transport (12 atoms, 6 bands, 509 irreducible k-points): 13 s on 4 vCPUs (AMD EPYC).", "Together these used 32 vCPU-minutes."]}}